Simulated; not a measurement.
{"formula": "Ag2V3SbS6", "space_group": "Amm2", "property": "relaxed structure and formation energy", "method": {"name": "r²SCAN", "program": "dft", "known_error": "On magnetic metals in our tests, it missed measured formation enthalpies by 0.08 eV per atom and volumes by 2% on average. Its competing phases and elements may have used one too. Put on one zero, their energies agreed within 0.13 meV per atom in nine of ten, but about one magnetic run in fifty ended in another state."}, "notes": ["A learned potential took the relaxation's first steps, and DFT finished it. No distortion of lower symmetry was looked for, except any that an order of spins or orbitals brings, so the crystal may be unstable against one.", "The values with spin–orbit coupling rest on a further run, with no atom moved and the spins started along c. All the others leave it out.", "The hull is built from a list of measured and predicted phases of these elements, in the same method. Most of those were relaxed by a learned potential and then loosely by DFT, which in a few left the potential's cell as it was.", "In our tests the cohesive energies of 22 transition metals missed by 0.4 eV per atom on average, and a compound carries its elements' errors in proportion.", "The states at the Fermi level are averaged over about 0.1 eV.", "A label such as V1 counts that element's sites, in the structure's order.", "Our list of phases has no other structure of this formula, so none was compared.", "Without a U, r²SCAN can turn an insulating sulfide or selenide with moments into a metal, as r²SCAN did GaV₄S₈ in our tests, though most such metals had no gap in HSE06 either."], "caution": "Some of these results are doubtful; see the notes after them.", "structure": {"cell": {"a": 8.123, "b": 9.507, "c": 5.522}, "sites": [["Ag", "4d", 0, 0.1731, 0], ["V", "2b", 0.5, 0, 0.1184], ["V", "4e", 0.5, 0.1697, 0.6291], ["Sb", "2a", 0, 0, 0.4547], ["S", "4c", 0.3274, 0, 0.4576], ["S", "8f", 0.3189, 0.1669, 0.9601]], "relaxed_in": "r²SCAN", "before_relaxation": {"source": "a calculated one, made by putting other elements into a structure from the Materials Project or the Crystallography Open Database and relaxing it with the learned potential PET-OMat", "space_group": "P-62m", "cell": {"a": 5.491, "c": 8.188}, "sites": [["Ag", "2c", "1/3", "2/3", 0], ["V", "3g", 0.3405, 0, 0.5], ["Sb", "1a", 0, 0, 0], ["S", "2e", 0, 0, 0.3279], ["S", "4h", "1/3", "2/3", 0.3184]]}}, "values": {"formation_energy_eV_per_atom": -0.791, "energy_above_hull_meV_per_atom": 57, "cohesive_energy_eV_per_atom": 4.13, "band_gap_eV": 0.0, "states_at_fermi_level_per_eV_per_atom": 0.55, "unenhanced_sommerfeld_coefficient_mJ_per_K2_per_mol_of_atoms": 1.3, "density_g_per_cm3": 5.32, "volume_Å3_per_atom": 17.77, "magnetic_order": "antiferromagnetic", "kind_of_order_is_decided_in_this_method": false, "net_moment_μB_per_formula_unit": 0.0, "formation_energy_with_spin_orbit_eV_per_atom": -0.791, "band_gap_with_spin_orbit_eV": 0.0, "states_at_fermi_level_with_spin_orbit_per_eV_per_atom": 0.55, "dimensions_of_bonding": 3, "is_polar": true, "nearest_neighbours_Å": {"V–S": 2.33, "Ag–S": 2.6, "Sb–S": 2.66}, "neighbours": {"Ag": "2 S at 2.60 Å (170° apart), 3 Sb (1 at 3.00, 1 at 3.12 and 1 at 3.43 Å) and 3 Ag (2 at 3.12 and 1 at 3.29 Å)", "V1": "6 S (4 at 2.33 and 2 at 2.34 Å) and 6 V (2 at 3.14, 2 at 3.15 and 2 at 3.25 Å) [VS₆ trigonal prism]", "V2": "6 S (2 at 2.33, 2 at 2.34 and 2 at 2.35 Å) and 6 V at 3.14 to 3.25 Å [VS₆ trigonal prism]", "Sb": "2 S at 2.66 Å (179° apart) and 6 Ag (2 at 3.00, 2 at 3.12 and 2 at 3.43 Å)", "S1": "3 V at 2.34 Å and 1 Sb at 2.66 Å", "S2": "3 V (2 at 2.33 and 1 at 2.35 Å) and 1 Ag at 2.60 Å"}, "lowest_mixture_of_other_formulas": [{"formula": "V3S4", "space_group": "C2/m", "share_of_atoms": 0.583, "formation_energy_eV_per_atom": -1.304, "structure_is_from": "the Materials Project"}, {"formula": "AgSbS2", "space_group": "C2/c", "share_of_atoms": 0.333, "formation_energy_eV_per_atom": -0.264, "structure_is_from": "the Materials Project"}, {"formula": "Ag", "share_of_atoms": 0.083}], "energy_above_that_mixture_meV_per_atom": 57}, "notes_on_the_results": {"notes": ["The crystal's relaxation began in space group P-62m with 12 atoms in the primitive cell, and didn't keep that symmetry.", "Through its 6 S, each V shares edges with 6 V. That count leaves out Ag and Sb.", "The formation energy is relative to fcc Ag, bcc V, rhombohedral Sb and orthorhombic S₈.", "The magnetic order is undecided, since the lowest states are too close to rank with confidence. DFT often gives a metal weak moments that the real one lacks, so this one's may not be real."]}, "run_times": {"relaxation_and_ground_state": ["r²SCAN single point, 8 runs (12 atoms): from 12 s (245 k-points, light settings) to 30 s (48 k-points, spin-polarised) on 4 vCPUs (AMD EPYC), summing to 2.7 min.", "r²SCAN single point, 5 runs (spin-polarised): from 15 s (12 atoms, 245 k-points, light settings) to 80 s (24 atoms, 300 k-points) on 16 vCPUs (AMD EPYC), summing to 4.0 min.", "r²SCAN relaxation, 6 runs (spin-polarised): from 17 s (12 atoms, 245 k-points, 5 steps) to 2.1 min (24 atoms, 90 k-points, 11 steps) on 16 vCPUs (AMD EPYC), summing to 4.8 min.", "r²SCAN single point, 2 runs (24 atoms, 160 k-points, spin-polarised, light settings): 2.0 to 4.1 min each on 16 vCPUs (AMD EPYC).", "r²SCAN single point with band energies (24 atoms, 300 k-points, bands at 116 k-points, spin-polarised): 2.5 min on 16 vCPUs (AMD EPYC).", "r²SCAN single point with density of states (24 atoms, 54 k-points, 432-point k-mesh for the density of states, spin-polarised): 67 s on 16 vCPUs (AMD EPYC).", "r²SCAN+SOC single point with density of states (24 atoms, 54 k-points, 432-point k-mesh for the density of states): 14 min on 16 vCPUs (AMD EPYC).", "Together these used 8.8 vCPU-hours."]}}